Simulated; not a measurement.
{"formula": "ZrGeO4", "space_group": "I4_1/a", "property": "relaxed structure and ground state", "method": {"name": "HSEsol", "program": "dft", "in_general": "The crystal is relaxed with density functional theory in a plane-wave PAW code, using HSEsol, a hybrid of PBEsol with a quarter of exact exchange at short range, with spin. DFT starts from a learned potential's guess (PET-MAD or PET-OMat) where that lies near the starting structure, and from the starting structure too where the guess goes far. A few collinear magnetic orders are tried wherever a moment survives, and the relaxation keeps the starting symmetry unless such an order lowers it. All this is at 0 K, for perfectly ordered crystals, without zero-point energy, spin–orbit coupling, a Hubbard U or long-range dispersion forces. Here r²SCAN relaxes each crystal first and searches its magnetic orders. HSEsol then relaxes it again on a coarser k-mesh, and its energy is corrected to the usual mesh by the change that r²SCAN shows between the two. In HSE06, where we tested it, that leaves an error of about 2 meV per atom in an insulator, and up to 20 in a metal. Where both functionals give a crystal no moments and a gap of over 0.15 eV, and r²SCAN shows that the coarser mesh displaces its structure, that is corrected in the same way.", "caveats": ["HSEsol keeps HSE06's screening length, which HSE06's authors chose partly by its agreement with 13 solids' measured band gaps, and this crystal may have been among them."]}, "values": {"volume_Å3_per_atom": 10.17, "density_g_per_cm3": 6.2, "formation_energy_eV_per_atom": -2.775, "band_gap_eV": 5.88, "least_direct_gap_eV": 6.02, "magnetic_order": "none"}, "structure": {"origin_choice": 2, "cell": {"a": 4.832, "c": 10.458}, "sites": [["Zr", "4a", 0, 0.25, 0.125], ["Ge", "4b", 0, 0.25, 0.625], ["O", "16f", 0.1722, 0.0164, 0.2927]], "relaxed_in": "HSEsol", "starting_structure": "a measured one from the Crystallography Open Database", "before_relaxation": {"space_group": "I4_1/a", "origin_choice": 2, "cell": {"a": 4.866, "c": 10.55}, "sites": [["Zr", "4a", 0, 0.25, 0.125], ["Ge", "4b", 0, 0.25, 0.625], ["O", "16f", 0.1726, 0.0164, 0.2928]]}}, "measured": ["Measured at an unlisted temperature: a = 4.866 Å and c = 10.550 Å (Ennaciri et al., Materials Research Bulletin 19, 793, 1984; COD 1542115). The relaxed volume is 2.2% smaller. In the measured cell, the relaxed fractional coordinates put every atom within 0.01 Å of its measured place."], "notes_on_the_results": {"notes": ["Relaxed ZrGeO₄: space group I4_1/a, 12 atoms in the primitive cell, 10.17 Å³ per atom, 6.20 g/cm³", "Neighbours: Zr has 8 O (4 at 2.13 and 4 at 2.25 Å) [ZrO₈ triangular dodecahedron]. Ge has 4 O at 1.76 Å [GeO₄ tetrahedron, angles 104 to 121°]. O has 1 Ge at 1.76 Å and 2 Zr at 2.13 and 2.25 Å. The shortest Zr–Ge distance is 3.42 Å, Zr–Zr 3.56 Å and Ge–Ge 3.56 Å.", "Formation energy: −2.775 eV per atom, from ω-Zr (space group P6/mmm; HSEsol puts this form 12 meV per atom lower than hcp Zr), Ge (space group Fd-3m) and O₂ molecules.", "Magnetism: no moments.", "r²SCAN had relaxed the crystal to 10.48 Å³ per atom.", "Band gap (HSEsol): 5.88 eV, indirect, from Γ to a point near k = (0.56, 0.14, 0.01). The least direct gap is 6.02 eV, at a point near k = (0.58, 0.11, 0.01). On this structure r²SCAN's gap is 4.77 eV, and its least direct gap is 4.89 eV. Here k is in the reciprocal axes of the conventional cell."]}, "run_times": {"this_calculation": ["r²SCAN single point, 4 runs (12 atoms): from 10 s (32 k-points) to 28 s (432 k-points) on 4 vCPUs (Intel Xeon), summing to 62 s.", "r²SCAN relaxation (12 atoms, 75 k-points, 5 steps): 9 s on 4 vCPUs (Intel Xeon).", "HSEsol relaxation (12 atoms, 32 k-points, 6 steps): 61 s on 16 vCPUs (Intel Xeon).", "r²SCAN single point with band energies, 3 runs (12 atoms, 75 k-points): from 8 s (bands at 19 k-points) to 21 s (bands at 81 k-points) on 4 vCPUs (Intel Xeon), summing to 38 s.", "HSEsol single point with band energies (12 atoms, 4×4×4 k-mesh, bands at 4 k-points): 17 s on 16 vCPUs (AMD EPYC).", "Together these used 28 vCPU-minutes."]}}